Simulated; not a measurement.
{"formula": "Fe3Rh2", "space_group": "P4/mmm", "property": "electric field gradients and quadrupole couplings", "method": {"name": "r²SCAN", "program": "dft", "known_error": "In our tests on 74 crystals, none a known magnet or with a U, 83 quadrupole couplings lay typically 10% from the measured ones, but small ones can be far off, and in four salts with nearly degenerate d orbitals Fe's Mössbauer splittings were mostly 1.6 to 3 times too large."}, "notes": ["The gradients are for atoms at rest. Vzz is the tensor's principal value of largest size. A site's number counts its element's sites in the structure's order.", "The gradients are those of the magnetic state, whose order, uneven filling of the orbitals or slight distortion can give a site a gradient or an asymmetry that the structure's symmetry forbids. Where it makes a site's atoms differ, the largest is given.", "The remaining notes are on the crystal's structure and ground state.", "r²SCAN puts the magnetic metals Cr, Fe and Co too low in energy beside many of their compounds, so one that has been made can seem unstable, most of all where that element is among its competing phases.", "r²SCAN can give a metal moments that are too large, or that the real one lacks, and can choose the wrong order."], "caution": "Some of these results are doubtful; see the notes after them.", "structure": {"cell": {"a": 2.964, "c": 14.884}, "sites": [["Fe", "1a", 0, 0, 0], ["Fe", "1d", 0.5, 0.5, 0.5], ["Fe", "2g", 0, 0, 0.2044], ["Fe", "2g", 0, 0, 0.4074], ["Rh", "2h", 0.5, 0.5, 0.1017], ["Rh", "2h", 0.5, 0.5, 0.3043]], "relaxed_in": "r²SCAN", "starting_structure": "a calculated one from the Alexandria database"}, "values": {"sites": {"Fe1": {"Vzz_1e21_V_per_m2": -0.17, "asymmetry": 0.0, "Vzz_axis": "along c"}, "Fe2": {"Vzz_1e21_V_per_m2": 0.43, "asymmetry": 0.0, "Vzz_axis": "along c"}, "Fe3": {"Vzz_1e21_V_per_m2": -0.01}, "Fe4": {"Vzz_1e21_V_per_m2": -0.47, "asymmetry": 0.0, "Vzz_axis": "along c (towards a neighbouring Fe)"}, "Rh1": {"Vzz_1e21_V_per_m2": 0.98, "asymmetry": 0.0}, "Rh2": {"Vzz_1e21_V_per_m2": 0.13, "asymmetry": 0.0}}}, "ground_state": {"method": "r²SCAN", "program": "dft", "energy_above_hull_meV_per_atom": 7, "magnetic_order": "ferromagnetic"}, "notes_on_the_results": {"notes": ["At Fe1, a coarser mesh of k-points changes the gradient by 8%.", "By Löwdin's projections, Fe1's d orbitals hold 6.42 electrons, and dxy + dx²−y² − (dxz + dyz)/2 − dz² is −0.01, with z along the axis of Vzz; Fe2's d orbitals hold 6.82 electrons, and dxy + dx²−y² − (dxz + dyz)/2 − dz² is 0.00, with z along the axis of Vzz; Fe4's d orbitals hold 6.58 electrons, and dxy + dx²−y² − (dxz + dyz)/2 − dz² is 0.00, with z along the axis of Vzz. These counts move charge from anions to cations, so they compare only between sites with like neighbours, and to about 0.03 electron. A positive imbalance makes Vzz more positive, but uneven p orbitals, which aren't counted, often outweigh it.", "At Rh1 and Rh2, a coarser mesh of k-points may change the gradient by up to a quarter, or by 0.04 × 10²¹ V/m² where it is small.", "At Fe3 the asymmetry comes out as 0.00, with Vzz along c. Only Vzz is given as a value, and it shows only that the gradient is near zero, since in a metal so small a one may be mostly the k-mesh's noise.", "The remaining notes are on the crystal's structure and ground state.", "The ground state leaves out spin–orbit coupling, which is strong on Rh, and can change or remove the moments, and with them the order and any gap."]}, "run_times": {"this_property": ["r²SCAN single point with electric field gradients, 2 runs (10 atoms, spin-polarised): 44 s (1,350 k-points) and 3.0 min (3,136 k-points) on 16 vCPUs.", "r²SCAN single point (10 atoms, 676 k-points, spin-polarised): 2.7 min on 4 vCPUs (Intel Xeon).", "Together these used 71 vCPU-minutes."]}}